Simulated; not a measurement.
{"formula": "Ta3Mn", "space_group": "Immm", "property": "optical response and colour of a metal", "method": {"name": "r²SCAN", "program": "dft", "known_error": "In our tests on 21 metals, its reflectance near 633 nm missed the measured one by 4 percentage points in the median, but by 19 to 28 in copper, TiN and AuAl₂, and in an earlier test by 38 in VN."}, "notes": ["The spectrum is that of independent particles, without local fields or spin–orbit coupling. The free electrons' damping isn't calculated, but taken as 0.1 eV. The transitions between bands are smeared by 0.1 eV, and their lifetimes, which would smooth peaks and dips, are left out.", "A reflectance is a flat surface's at normal incidence, and the colour is that of its mirror reflection in daylight. They and ε are means over polarisations. The film is free-standing and has that mean ε, and the sunlight is AM1.5G. The sphere is far smaller than the wavelength, and a value for a range is a mean over photon energy.", "The lowest plasmon is taken as the first energy at which ε₁ rises through zero with an ε₂ under 2, or under 5 if that zero is sharp. The strongest peak of energy loss can lie far higher. Over 8 eV ε₁ often grazes zero, so the plasmon can be many eV wide, and another zero could have counted. Its energy hasn't been tested against measurement."], "caution": "The crystal's structure or ground state is in some doubt; see the notes after the results.", "structure": {"cell": {"a": 3.162, "b": 4.482, "c": 9.108}, "sites": [["Ta", "2a", 0, 0, 0], ["Ta", "4j", 0.5, 0, 0.2647], ["Mn", "2c", 0.5, 0.5, 0]], "relaxed_in": "r²SCAN", "starting_structure": "a calculated one from the Alexandria database"}, "values": {"unscreened_plasma_energy_of_free_electrons_eV": 5.63, "least_unscreened_plasma_energy_over_polarisations_eV": 4.58, "polarisation_of_plasmon_and_onset": "along a", "lowest_plasmon_eV": 15.21, "interband_onset_eV": null, "reflectance_percent": {"450 nm": 59, "550 nm": 60, "633 nm": 61, "650 nm": 62}, "permittivity_at_633_nm": {"ε1": -1.0, "ε2": 31}, "interband_ε2": {"0.5 eV": 29, "0.75 eV": 32, "1 eV": 35, "1.25 eV": 40, "1.5 eV": 38, "2 eV": 30, "3 eV": 19, "5 eV": 14}, "plasmonic_quality_−ε1/ε2_at_633_nm": 0.03, "colour_CIELAB": {"L*": 82, "a*": 0, "b*": 1, "C*": 1}, "sunlight_absorbed_by_an_opaque_piece_percent": 37, "daylight_through_a_10_nm_film_percent": 14, "width_of_hyperbolic_range_eV": 0.0, "absorption_of_a_small_sphere_in_water_um2_per_um3": {"400 to 700 nm": 11, "700 to 1350 nm": 3.5}, "mean_interband_ε2_from_800_to_2500_nm": 35}, "ground_state": {"method": "r²SCAN", "program": "dft", "energy_above_hull_meV_per_atom": 90, "magnetic_order": "none"}, "notes_on_the_results": {"notes": ["The free electrons' plasma energy is 5.63 eV (6.2 along a, 6.0 along b and 4.6 along c). The plasmon is given for light polarised along a, where the crystal conducts best. That polarisation's ε₁ first rises through zero at 0.96 eV, but with an ε₂ of 40 that is too damped to count as a plasmon. The lowest zero that is sharp, or has little loss, is the plasmon at 15.21 eV.", "Up to 8 eV, the mean ε₂ of the transitions between bands has a local peak of 41 at 1.2 eV. For light polarised along a, the ε₂ of the transitions between bands is already over 1 at 0.3 eV, the lowest energy that is looked at, so no onset is given. A clear window, in which it stays under 1 just above the plasmon, is looked for only where the plasmon lies under 5 eV.", "The absorption of a small sphere of it in water has no strong, clear peak between 0.5 and 5 eV, but rises to 37 μm² per μm³ by 5 eV. The sphere's plasmon needs ε₁ near −3.5 and a small ε₂.", "From 1.12 eV to 1.66 eV, ε₁ is negative for one polarisation and positive for another, and that is the widest of several such stretches. But to count as hyperbolic it has to be larger in size than ε₂ in both, and no such range is 0.05 eV wide. Within that stretch it comes nearest at 1.32 eV, where ε is −6.7 + 41i along a, −1.3 + 37i along b and 20 + 41i along c.", "The remaining notes are on the crystal's structure and ground state.", "Another structure of this formula, one from Alexandria in space group P4/mmm, lies 39 meV per atom below the crystal."]}, "run_times": {"this_property": ["r²SCAN single point with independent-particle optics (4 atoms, 960 k-points, 480-point k-mesh for the optics, 69 bands, k·p interpolation between the k-points): 27 s on 4 vCPUs (AMD EPYC)."]}}